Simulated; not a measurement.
{"formula": "Ba2ThIrO6", "space_group": "Fm-3m", "property": "orbital make-up of the electronic states", "method": {"name": "r²SCAN, with Löwdin's projections of the states", "program": "our DFT code", "known_error": "In our tests on 61 crystals, our DFT code and VASP agreed within 0.05 eV on a centre and 1 point on a share nine times in ten, but another choice of orbitals often changes a share by 10 to 60% of itself, and typically moves a centre by 0.1 eV, or by 0.3 for an early metal's d and 0.7 for a metal's p."}, "notes": ["Our DFT code projects the states on free atoms' orbitals, made orthogonal by Löwdin's method, and our own script averages over energy, so counts and shares are approximate.", "A shell's centre is the mean energy of the middle 80% of its filled states, over all its element's atoms, and its marks are the means around their 10% and 90% points. Its count includes its share of the bonds, so a formally empty shell has one too.", "What a shell has below the lowest energy that is counted, as in the 2s bands of N, O and F, is left out, so its count can be short.", "Energies are from the Fermi level, and states are counted down to −12 eV, or −17 for Ba 5p. A shell may have gaps between its marks, so its centre is a mean and needn't be a level. Weight in a distant band can pull a mark far out, and the centre too.", "Densities of states are of both spins, and are converged to about 5%, except beside narrow peaks and in dips. Those at the Fermi level are averaged over about 0.1 eV, so beside a steep edge they take in its tail.", "The rest of the states lies in shells that aren't named, such as most elements' outer s, or in no orbital, as between the atoms. Most metals' empty p shells aren't projected on, so their neighbours' counts and shares take in part of that weight.", "The empty d shell of Ba is projected on for the shares, and not for the counts.", "The d shells of Ba and Th are wide enough to take in part of the neighbours' states, so their weight in the filled states and at the Fermi level can be too high.", "The f shell of Th is empty in the free atom, so its count is mixed in from other states, and its weight in the filled states and at the Fermi level depends much on the projection.", "The remaining notes are on the crystal's structure and ground state.", "Without a U, r²SCAN can turn an insulating oxide or halide with moments into a metal.", "The magnetic orders were compared without spin–orbit coupling, which is strong on Ir, and can change which is lowest.", "r²SCAN can give a metal moments that are too large, or that the real one lacks, and can choose the wrong order."], "caution": "The crystal's structure or ground state is in some doubt; see the notes after the results.", "structure": {"cell": {"a": 8.541}, "sites": [["Ba", "8c", 0.25, 0.25, 0.25], ["Th", "4a", 0, 0, 0], ["Ir", "4b", 0.5, 0.5, 0.5], ["O", "24e", 0.2654, 0, 0]], "relaxed_in": "r²SCAN", "starting_structure": "a calculated one from the Alexandria database"}, "values": {"filled_shells": {"Ba 5p": {"electrons_per_atom": 5.9, "centre_eV": -12.88, "lower_mark_eV": -13.1, "upper_mark_eV": -12.5}, "Th 6d": {"electrons_per_atom": 1.6, "centre_eV": -4.23, "lower_mark_eV": -6.5, "upper_mark_eV": -1.4}, "Th 5f": {"electrons_per_atom": 0.8, "centre_eV": -3.33, "lower_mark_eV": -5.4, "upper_mark_eV": -1.0}, "Ir 5d": {"electrons_per_atom": 6.6, "centre_eV": -3.41, "lower_mark_eV": -6.3, "upper_mark_eV": -0.2}, "O 2p": {"electrons_per_atom": 4.9, "centre_eV": -3.78, "lower_mark_eV": -6.0, "upper_mark_eV": -2.0}}, "states_at_the_fermi_level_per_eV_per_atom": 0.41, "mean_states_per_eV_per_atom_in_ranges_from_the_fermi_level": {"−1.5 to 0 eV": 0.33, "−0.3 to 0 eV": 0.45, "0 to 0.3 eV": 0.31, "0 to 1.5 eV": 0.067}, "shares_at_the_fermi_level_percent": {"Ir 5d": 61, "O 2p": 30, "Ba 5d": 3, "Th 5f": 3, "Th 6d": 1, "the rest": 2}, "states_at_the_fermi_level_per_eV_per_atom_of_its_element": {"Ba 5d": 0.067, "Th 6d": 0.046, "Th 5f": 0.12, "Ir 5d": 2.52, "O 2p": 0.21}}, "ground_state": {"method": "r²SCAN", "program": "our DFT code", "energy_above_hull_meV_per_atom": 23, "magnetic_order": "ferromagnetic"}, "notes_on_the_results": {"notes": ["Within 1.5 eV of the Fermi level the density of states, per eV and atom and averaged over about 0.1 eV, is highest (0.61) at −0.60 eV. It stays above half of that from −0.83 to +0.13 eV. Within 1.5 eV of the Fermi level it is lowest (0.000) at the upper end of that range.", "These states are calculated without spin–orbit coupling, which would split Ba 5p, Ir 5d, Th 5f and Th 6d.", "The remaining notes are on the crystal's structure and ground state.", "The Ir ions lie on a symmetry axis and, by a rough count from the net moment, may have their d level partly filled. Uniform strains that split it led to no clearly lower state, but no run started from a Jahn–Teller distortion that alternates from ion to ion. So r²SCAN could have missed a gap that needs such a distortion, or an order of the orbitals or charges.", "Spin–orbit coupling takes the ground state's density of states at the Fermi level from 0.41 to 0.27 per eV per atom.", "Spin–orbit coupling takes the ground state's largest spin moment from 0.48 to 0.30 μB."]}, "run_times": {"this_property": ["Our DFT code, r²SCAN single point with density of states, 2 runs (10 atoms, 7×7×7 k-mesh, 13×13×13 k-mesh for the density of states, spin-polarised): 9 to 21 s each on 16 vCPUs.", "Of these, the runs added for the analysis of the shells (methods run: r²SCAN) used 5.6 vCPU-minutes.", "Of these, the runs added for the analysis of the Fermi level (methods run: r²SCAN) used 2.4 vCPU-minutes.", "A calculation may also rest on runs that weren't added for it."]}}